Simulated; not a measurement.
{"formula": "LaCrAl11", "space_group": "C2/m", "property": "relaxed structure and formation energy", "method": {"name": "r²SCAN", "program": "dft", "known_error": "On magnetic metals in our tests, it missed measured formation enthalpies by 0.08 eV per atom and volumes by 2% on average. Its competing phases and elements may have used any of our builds. Put on one zero, their energies agreed within 0.13 meV per atom in nine of ten, but about one magnetic run in fifty ended in another state."}, "notes": ["A learned potential took the relaxation's first steps, and DFT finished it. No distortion of lower symmetry was looked for, except any that an order of spins or orbitals brings, so the crystal may be unstable against one.", "The hull is built from a list of measured and predicted phases of these elements, in the same method. Most of those were relaxed by a learned potential and then loosely by DFT, which in a few left the potential's cell as it was.", "In our tests the cohesive energies of 22 transition metals missed by 0.4 eV per atom on average, and a compound carries its elements' errors in proportion.", "The states at the Fermi level are averaged over about 0.1 eV.", "A label such as Al1 counts that element's sites, in the structure's order.", "Our list of phases has no other structure of this formula, so none was compared.", "r²SCAN puts the magnetic metals Cr, Fe and Co too low in energy beside many of their compounds, so one that has been made can seem unstable, most of all where that element is among its competing phases. In our tests, the formation energies of CoSb, Co₂P, Zr₂Co, HfCo₂, FeGe, FeSi and Cr₃Si lay about 0.1 to 0.2 eV per atom above measured ones, but those of Pt's alloys with Cr or Fe (CrPt₃, FePt, FePt₃ and Fe₃Pt) lay about as far below.", "r²SCAN can give a metal moments that are too large, or that the real one lacks, and can choose the wrong order."], "structure": {"cell": {"a": 5.255, "b": 12.853, "c": 7.147, "beta": 111.15}, "sites": [["La", "2a", 0, 0, 0], ["Cr", "2d", 0, 0.5, 0.5], ["Al", "2c", 0, 0, 0.5], ["Al", "4e", 0.25, 0.25, 0], ["Al", "8j", 0.1111, 0.3889, 0.2307], ["Al", "8j", 0.1926, 0.1743, 0.3609]], "relaxed_in": "r²SCAN", "before_relaxation": {"source": "a calculated one from the Alexandria database", "space_group": "C2/m", "cell": {"a": 5.281, "b": 12.798, "c": 7.164, "beta": 111.08}, "sites": [["La", "2a", 0, 0, 0], ["Cr", "2d", 0, 0.5, 0.5], ["Al", "2c", 0, 0, 0.5], ["Al", "4e", 0.25, 0.25, 0], ["Al", "8j", 0.1078, 0.391, 0.229], ["Al", "8j", 0.1987, 0.1725, 0.3632]]}}, "values": {"formation_energy_eV_per_atom": -0.184, "energy_above_hull_meV_per_atom": 26, "cohesive_energy_eV_per_atom": 3.79, "band_gap_eV": 0.0, "states_at_fermi_level_per_eV_per_atom": 0.41, "unenhanced_sommerfeld_coefficient_mJ_per_K2_per_mol_of_atoms": 0.96, "density_g_per_cm3": 3.6, "volume_Å3_per_atom": 17.32, "magnetic_order": "antiferromagnetic", "kind_of_order_is_decided_in_this_method": true, "net_moment_μB_per_formula_unit": 0.0, "dimensions_of_bonding": 3, "is_polar": false, "nearest_neighbours_Å": {"Al–Al": 2.63, "Cr–Al": 2.63, "La–Al": 3.29}, "neighbours": {"La": "18 Al at 3.29 to 3.57 Å and 2 Cr at 3.59 Å", "Cr": "10 Al (6 at 2.63 and 4 at 2.73 Å) and 2 La at 3.59 Å [icosahedron]", "Al1": "2 Cr at 2.63 Å, 8 Al (4 at 2.66 and 4 at 2.79 Å) and 2 La at 3.57 Å [icosahedron]", "Al2": "10 Al at 2.63 to 2.95 Å and 2 La at 3.47 Å [icosahedron]", "Al3": "1 Cr at 2.63 Å, 9 Al at 2.66 to 3.08 Å and 2 La at 3.35 and 3.37 Å [distorted icosahedron]", "Al4": "12 Al at 2.69 to 3.31 Å, 1 Cr at 2.73 Å and 1 La at 3.29 Å"}, "lowest_mixture_of_other_formulas": [{"formula": "La3Al11", "space_group": "Immm", "share_of_atoms": 0.359, "formation_energy_eV_per_atom": -0.414, "structure_is_from": "the Materials Project"}, {"formula": "Al", "share_of_atoms": 0.333}, {"formula": "CrAl3", "space_group": "I4/mmm", "share_of_atoms": 0.308, "formation_energy_eV_per_atom": -0.201, "structure_is_from": "the Materials Project"}], "energy_above_that_mixture_meV_per_atom": 26}, "notes_on_the_results": {"notes": ["The formation energy is relative to double hcp La, antiferromagnetic bcc Cr and fcc Al."]}, "run_times": {"relaxation_and_ground_state": ["The learned potential PET-OMat, first guess at the structure, which DFT may not use (13 atoms): 10 s on 4 vCPUs (AMD EPYC).", "r²SCAN single point (13 atoms, 48 k-points, spin-polarised): 13 s on 4 vCPUs (AMD EPYC).", "r²SCAN single point, 12 runs: from 7 s (13 atoms, 240 k-points, light settings) to 24 s (26 atoms, 192 k-points, spin-polarised) on 16 vCPUs (AMD EPYC), summing to 2.6 min.", "r²SCAN relaxation, 4 runs (spin-polarised): from 17 s (13 atoms, 192 k-points, 5 steps) to 34 s (26 atoms, 192 k-points, 4 steps) on 16 vCPUs (AMD EPYC), summing to 1.7 min.", "r²SCAN single point with band energies (26 atoms, 192 k-points, bands at 188 k-points, spin-polarised): 55 s on 16 vCPUs (AMD EPYC).", "Together these used 86 vCPU-minutes."]}}